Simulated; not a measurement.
{"formula": "BaNiZrS3", "space_group": "Cmcm", "property": "surface energy and work function", "of": {"face": "(0 0 1)", "termination": "half a plane of BaNiS, with S at 1.85 Å beneath it as cut"}, "method": {"name": "r²SCAN on a slab", "program": "dft", "known_error": "In our r²SCAN tests, work functions were 0.2 eV too low on average and up to 0.7 (37 faces of 16 crystals), and five elements' mean surface energies within 21% of measurement; compounds' are untested."}, "notes": ["The slab has no spin, so any moment that Ni would take up at the face is left out.", "The surface stress is rough: in our test on one face of a metal, it went from 0.8 to 1.9 N/m with the mesh and the thickness.", "The cut leaves half of one plane on each side, and a face that ends in a whole plane can have very different values.", "The cut breaks 11.7 Ba–S (3.19 to 3.35 Å), 7.8 Ni–Zr (3.10 Å), 3.9 Ni–S (2.26 Å) and 3.9 Zr–S (2.56 Å) bonds per nm², for the two new faces together.", "The slab is bare and stoichiometric. A learned potential (PET-OMat) chose its cut and starting positions, from which r²SCAN relaxed it. A reconstruction may have been missed, and no other thickness was tried."], "caution": "The crystal's structure or ground state is in some doubt; see the notes after the results.", "values": {"surface_energy_J_per_m2": 0.72, "work_function_eV": 3.21, "tensile_surface_stress_averaged_over_directions_N_per_m": 0.1, "outer_atoms_move_out_from_slab_middle_A": {"Ba": -0.38, "S": 0.18, "Ni": -0.28}}, "structure": {"cell": {"a": 3.79, "b": 13.561, "c": 9.655}, "sites": [["Ba", "4c", 0, 0.2592, 0.25], ["Ni", "4c", 0, 0.5313, 0.25], ["Zr", "4a", 0, 0, 0], ["S", "4c", 0, 0.938, 0.25], ["S", "8f", 0, 0.3723, 0.5588]], "relaxed_in": "r²SCAN", "starting_structure": "a calculated one from the Alexandria database", "slab": {"atoms": 48, "thickness_A": 19.3, "surface_cell": {"a": 3.79, "b": 13.56, "gamma": 90.0}}}, "ground_state": {"method": "r²SCAN", "program": "dft", "energy_above_hull_meV_per_atom": 17, "magnetic_order": "none"}, "notes_on_the_results": {"notes": ["Another cut of this face gives 0.73 J/m², as the mean of its two sides.", "The remaining notes are on the crystal's structure and ground state.", "The ground state's bands, in r²SCAN, touch or overlap only slightly, and that functional can close a real gap."]}, "run_times": {"this_property": ["The learned potential PET-OMat, first guess at the structure, which DFT may not use (12 atoms): 9 s on 4 vCPUs (Intel Xeon).", "The learned potential PET-OMat, screening and relaxations of candidate slabs, 3 runs (at most 112 atoms): from 52 s (1 face) to 4.1 min (14 faces) on 16 vCPUs, summing to 5.9 min.", "r²SCAN relaxation in a fixed cell, 4 runs (cell with vacuum): from 2.0 min (48 atoms, 30 k-points, 5 steps) to 3.2 min (72 atoms, 12 k-points, 12 steps) on 16 vCPUs (Intel Xeon), summing to 10 min.", "r²SCAN single point, 8 runs: from 30 s (12 atoms, 840 k-points) to 3.3 min (72 atoms, 24 k-points, cell with vacuum) on 16 vCPUs (Intel Xeon), summing to 13 min.", "r²SCAN single point with band energies, 2 runs (cell with vacuum): 79 s (72 atoms, 24 k-points, bands at 12 k-points) and 1.8 min (48 atoms, 42 k-points, bands at 14 k-points) on 16 vCPUs.", "Together these used 8.5 vCPU-hours.", "These runs were for 4 cuts of its faces together."]}}